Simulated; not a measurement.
{"formula": "Gd(OH)3", "space_group": "P6_3/m", "property": "orbital make-up of the electronic states", "method": {"name": "r²SCAN, with Löwdin's projections of the states", "program": "our DFT code", "known_error": "In our tests on 61 crystals, our DFT code and VASP agreed within 0.05 eV on a centre and 1 point on a share nine times in ten, but another choice of orbitals often changes a share by 10 to 60% of itself, and typically moves a centre by 0.1 eV, or by 0.3 for an early metal's d and 0.7 for a metal's p."}, "notes": ["Our DFT code projects the states on free atoms' orbitals, made orthogonal by Löwdin's method, and our own script averages over energy, so counts and shares are approximate.", "A shell's centre is the mean energy of the middle 80% of its filled states, over all its element's atoms, and its marks are the means around their 10% and 90% points. Its count includes its share of the bonds, so a formally empty shell has one too.", "What a shell has below the lowest energy that is counted, as in the 2s bands of N, O and F, is left out, so its count can be short.", "r²SCAN puts Gd's filled 4f states about 3 eV too high, and its empty ones too low.", "Energies are from the valence-band top, and states are counted down to −12 eV. A shell may have gaps between its marks, so its centre is a mean and needn't be a level. Weight in a distant band can pull a mark far out, and the centre too.", "The shares of the highest filled and the lowest empty state are means over any states that are degenerate with them. Those within 0.3 eV can differ, since a flatter band nearby can outweigh that state.", "The d shell of Gd is wide enough to take in part of the neighbours' states, so its weight in the filled states can be too high.", "These states are calculated without spin–orbit coupling, which would split Gd 4f.", "The remaining notes are on the crystal's structure and ground state.", "The gap in r²SCAN is typically 20 to 30% too narrow, by our tests.", "r²SCAN can choose the wrong magnetic order, or give one to a crystal that really has none."], "caution": "Some of these results are doubtful; see the notes after them.", "values": {"filled_shells": {"Gd 5d": {"electrons_per_atom": 1.1, "centre_eV": -2.82, "lower_mark_eV": -5.8, "upper_mark_eV": -1.1}, "Gd 4f": {"electrons_per_atom": 7.1, "centre_eV": -2.11, "lower_mark_eV": -2.4, "upper_mark_eV": -1.5}, "O 2p": {"electrons_per_atom": 4.9, "centre_eV": -2.49, "lower_mark_eV": -5.6, "upper_mark_eV": -0.7}, "H 1s": {"electrons_per_atom": 0.3, "centre_eV": -5.3, "lower_mark_eV": -5.9, "upper_mark_eV": -3.9}}, "shares_within_0.3_eV_of_the_valence_band_top_percent": {"O 2p": 94, "Gd 4f": 4, "Gd 5d": 1, "the rest": 2}, "shares_within_0.3_eV_of_the_conduction_band_bottom_percent": {"H 1s": 38, "O 2p": 13, "Gd 4f": 5, "the rest": 44}, "shares_of_the_highest_filled_state_percent": {"O 2p": 98, "Gd 4f": 1, "the rest": 2}, "shares_of_the_lowest_empty_state_percent": {"H 1s": 37, "O 2p": 10, "Gd 4f": 2, "the rest": 50}}, "structure": {"cell": {"a": 6.339, "c": 3.609}, "sites": [["Gd", "2c", "1/3", "2/3", 0.25], ["O", "6h", 0.3943, 0.311, 0.25], ["H", "6h", 0.276, 0.1399, 0.25]], "relaxed_in": "r²SCAN", "starting_structure": "a measured one from the Crystallography Open Database"}, "ground_state": {"method": "r²SCAN", "program": "our DFT code", "energy_above_hull_meV_per_atom": 0, "magnetic_order": "antiferromagnetic"}, "notes_on_the_results": {"notes": ["The rest of the states lies in shells that aren't named, such as most elements' outer s, or in no orbital, as between the atoms. At the conduction-band bottom it is so large that the named shells are a poor description. Most metals' empty p shells aren't projected on, so their neighbours' counts and shares take in part of that weight."]}, "run_times": {"this_property": ["Our DFT code, r²SCAN single point with density of states (28 atoms, 100 k-points, 800-point k-mesh for the density of states, spin-polarised): 33 s on 16 vCPUs (AMD EPYC)."]}}